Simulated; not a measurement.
{"series": "Films of Ta(110) between two crystals of W(110)", "what_changes": "the film's thickness", "about": "These values are gathered from the members' own records, and the series may have further members that aren't given here. A pair of members is compared in the methods that have both. The methods disagree on it if two put it in opposite orders, each by more than any stated margin, and it's otherwise too close to tell if one is within that margin. Signs are counted likewise. A percentage is null where the mean size is within the margin. Agreement between methods doesn't show that they're right.", "quantities": [{"quantity": "the specific resistance at 300 K, in fΩ m²", "methods_and_checks": ["Landauer transmission at zero bias between perfect leads, by plane-wave DFT, with every method on one structure. The value is 1/G − (1/G₁ + 1/G₂)/2, where G₁ and G₂ are the ballistic conductances of the two leads alone. This method missed its lab check. On sharp joins of 27 pairs of elemental metals, the main method differed from the resistances measured in cold, mostly sputtered multilayers by a factor of 1.8 on average, with 16 too high, and several off by over threefold. A magnet counted by a quarter of the sum of its two spins' resistances. Without the 4 pairs that mix most in those samples the mean factor was 1.6. Where two pairs' measurements differ by over 75%, it ordered them rightly 83% of the time. Through a layer of h-BN it was many orders of magnitude under the one measurement, whose transferred sheet may not have been in clean contact. We found no usable measurement for a conducting liner, a residue or a compound's join."], "members": [{"member": "1 atomic plane of Ta(110)", "note": "4:4:4 cells of W:Ta:W, with their closest rows 0° apart and strains of up to 2.7%.", "r²SCAN": 0.792, "PBEsol": 0.706, "LAK": 1.07, "PBEsol+SOC": 0.893}, {"member": "2 atomic planes of Ta(110)", "note": "4:4:4 cells of W:Ta:W, with their closest rows 0° apart and strains of up to 2.7%.", "r²SCAN": 1.09, "PBEsol": 1.05, "LAK": 1.41, "PBEsol+SOC": 1.35}, {"member": "4 atomic planes of Ta(110)", "note": "4:4:4 cells of W:Ta:W, with their closest rows 0° apart and strains of up to 2.7%.", "r²SCAN": 1.24, "PBEsol": 1.13, "LAK": 1.47, "PBEsol+SOC": 1.47}, {"member": "7 atomic planes of Ta(110)", "note": "4:4:4 cells of W:Ta:W, with their closest rows 0° apart and strains of up to 2.7%.", "r²SCAN": 1.2, "PBEsol": 1.14, "LAK": 1.48, "PBEsol+SOC": 1.43}], "agreement": {"margin": 0.02, "all methods": {"on_each_member's_sign": {"agree": 4, "disagree": 0}, "on_each_pair's_order": {"agree": 5, "disagree": 0, "too_close_to_tell": 1}}, "PBEsol against r²SCAN": {"on_each_member's_sign": {"agree": 4, "disagree": 0}, "on_each_pair's_order": {"agree": 5, "disagree": 0, "too_close_to_tell": 1}, "mean_difference": -0.074, "mean_absolute_difference_as_percent_of_the_mean_size": 6.8, "mean_absolute_difference_in_changes_between_members_as_percent_of_their_mean_size": 16.2}, "LAK against r²SCAN": {"on_each_member's_sign": {"agree": 4, "disagree": 0}, "on_each_pair's_order": {"agree": 5, "disagree": 0, "too_close_to_tell": 1}, "mean_difference": 0.277, "mean_absolute_difference_as_percent_of_the_mean_size": 25.6, "mean_absolute_difference_in_changes_between_members_as_percent_of_their_mean_size": 18.7}, "PBEsol+SOC against r²SCAN": {"on_each_member's_sign": {"agree": 4, "disagree": 0}, "on_each_pair's_order": {"agree": 6, "disagree": 0}, "mean_difference": 0.205, "mean_absolute_difference_as_percent_of_the_mean_size": 19.0, "mean_absolute_difference_in_changes_between_members_as_percent_of_their_mean_size": 32.8}}}, {"quantity": "the work of adhesion (the least, where several interfaces were parted), in J/m²", "methods_and_checks": ["Plane-wave DFT, at 0 K, with the other methods as single points. Works of adhesion missed our lab check, on 12 similar pairs, nearly all with Cu. Clean cells at 0 K differed from the measurements, most of which were made hot, by 99% of their size on average (10 too high)."], "members": [{"member": "1 atomic plane of Ta(110)", "note": "4:4:4 cells of W:Ta:W, with their closest rows 0° apart and strains of up to 2.7%.", "r²SCAN": 6.58, "PBEsol": 6.68, "RPBE": 5.78}, {"member": "2 atomic planes of Ta(110)", "note": "4:4:4 cells of W:Ta:W, with their closest rows 0° apart and strains of up to 2.7%.", "r²SCAN": 6.47, "PBEsol": 6.58, "RPBE": 5.68}, {"member": "4 atomic planes of Ta(110)", "note": "4:4:4 cells of W:Ta:W, with their closest rows 0° apart and strains of up to 2.7%.", "r²SCAN": 6.47, "PBEsol": 6.54, "RPBE": 5.67}, {"member": "7 atomic planes of Ta(110)", "note": "4:4:4 cells of W:Ta:W, with their closest rows 0° apart and strains of up to 2.7%.", "r²SCAN": 6.46, "PBEsol": 6.56, "RPBE": 5.67}], "agreement": {"margin": 0.05, "all methods": {"on_each_member's_sign": {"agree": 4, "disagree": 0}, "on_each_pair's_order": {"agree": 3, "disagree": 0, "too_close_to_tell": 3}}, "PBEsol against r²SCAN": {"on_each_member's_sign": {"agree": 4, "disagree": 0}, "on_each_pair's_order": {"agree": 3, "disagree": 0, "too_close_to_tell": 3}, "mean_difference": 0.095, "mean_absolute_difference_as_percent_of_the_mean_size": 1.5, "mean_absolute_difference_in_changes_between_members_as_percent_of_their_mean_size": 33.3}, "RPBE against r²SCAN": {"on_each_member's_sign": {"agree": 4, "disagree": 0}, "on_each_pair's_order": {"agree": 3, "disagree": 0, "too_close_to_tell": 3}, "mean_difference": -0.795, "mean_absolute_difference_as_percent_of_the_mean_size": 12.2, "mean_absolute_difference_in_changes_between_members_as_percent_of_their_mean_size": 11.1}}}]}